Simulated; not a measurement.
{"series": "Ni(CH3C(CH2)CH3)Cl*, on the clean faces of conductors", "what_changes": "the face", "about": "These values are gathered from the members' own records, and the series may have further members that aren't given here. A pair of members is compared in the methods that have both. The methods disagree on it if two put it in opposite orders, each by more than any stated margin, and it's otherwise too close to tell if one is within that margin. Signs are counted likewise. A percentage is null where the mean size is within the margin. Agreement between methods doesn't show that they're right.", "quantities": [{"quantity": "the energy of Ni(solid) + 4 CH4(g) + HCl(g) → Ni(CH3C(CH2)CH3)Cl* + 4.5 H2(g), in eV", "methods_and_checks": ["Plane-wave PAW DFT. rev-vdW-DF2 made the structures and vibrations, from starts that learned potentials proposed, and r²SCAN+rVV10, optB88-vdW and RPBE are single points on those structures. optB88-vdW is close kin to rev-vdW-DF2, so their agreement shows little, and RPBE has no dispersion, so it binds large fragments too weakly. A star marks what is adsorbed. Each fragment is alone in its cell on a clean face, where a film that grows is crowded and rough. Energies are electronic, with no zero-point energy unless they say so. Against 9 binding energies of H, O and small molecules on Ru, Rh and Ir, derived from measurements, the mean absolute error was 0.33 eV (29% of the mean size) in rev-vdW-DF2, 0.49 (43%) in r²SCAN+rVV10, 0.33 (29%) in optB88-vdW and 0.29 (25%) in RPBE. In rev-vdW-DF2, all of them were too strong. RPBE's error is mostly that of NH₃ and two alkanes, which it binds too weakly or not at all. In rev-vdW-DF2, 7 differences between them of over 0.2 eV (0.61 on average) were 25% off, and 100% had the right sign. So rev-vdW-DF2 missed our pass mark (0.2 eV and 25%, with differences under 50% off and 85% right in sign). Trends between faces are barely tested. No measured case had a halogen, a precursor or a large ligand, or was on Mo or a compound. In all 26 whole reactions that were checked against tabulated enthalpies (of metal halides, carbonyls and RuO₄), all four methods put the way from the gaseous precursor to the film too far uphill, by a mean 1.6 to 1.9 eV a molecule (47% to 57% of the mean size). Their spread doesn't show this error, and how it's shared among the steps is unknown."], "members": [{"member": "NiAl(100)", "note": "It is 0.15 eV higher in rev-vdW-DF2 in the lowest pose found with no bond past the usual limit.", "rev-vdW-DF2": -0.31, "r²SCAN+rVV10": -0.07, "optB88-vdW": -0.48, "RPBE": 1.36}, {"member": "NiAl(110)", "rev-vdW-DF2": 1.57, "r²SCAN+rVV10": 1.89, "optB88-vdW": 1.43, "RPBE": 2.97}, {"member": "Ni₂Al₃(10-11)", "note": "In DFT 1 of its 5 starts didn't stay whole, and the lowest of those became Ni(CH3C(CH2)CH3)* + Cl*, so this minimum may be a high and short-lived one, whose energy is no guide to how strongly the face binds it.", "rev-vdW-DF2": -0.06, "r²SCAN+rVV10": 0.14, "optB88-vdW": -0.2, "RPBE": 1.25}], "agreement": {"margin": 0.05, "all methods but RPBE": {"on_each_member's_sign": {"agree": 2, "disagree": 1}, "on_each_pair's_order": {"agree": 3, "disagree": 0}}, "all methods": {"on_each_member's_sign": {"agree": 1, "disagree": 2}, "on_each_pair's_order": {"agree": 2, "disagree": 1}}, "r²SCAN+rVV10 against rev-vdW-DF2": {"on_each_member's_sign": {"agree": 2, "disagree": 1}, "on_each_pair's_order": {"agree": 3, "disagree": 0}, "mean_difference": 0.253, "mean_absolute_difference_as_percent_of_the_mean_size": 39.2, "mean_absolute_difference_in_changes_between_members_as_percent_of_their_mean_size": 6.4}, "optB88-vdW against rev-vdW-DF2": {"on_each_member's_sign": {"agree": 3, "disagree": 0}, "on_each_pair's_order": {"agree": 3, "disagree": 0}, "mean_difference": -0.15, "mean_absolute_difference_as_percent_of_the_mean_size": 23.2, "mean_absolute_difference_in_changes_between_members_as_percent_of_their_mean_size": 1.6}, "RPBE against rev-vdW-DF2": {"on_each_member's_sign": {"agree": 1, "disagree": 2}, "on_each_pair's_order": {"agree": 2, "disagree": 1}, "mean_difference": 1.46, "mean_absolute_difference_as_percent_of_the_mean_size": 225.8, "mean_absolute_difference_in_changes_between_members_as_percent_of_their_mean_size": 19.1}}}]}